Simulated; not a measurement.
{"formula": "CuMgF4", "space_group": "I4/mcm", "property": "electric field gradients and quadrupole couplings", "method": {"name": "r²SCAN+U (U = 3 eV on Cu)", "program": "dft", "known_error": "In our tests on 74 crystals, none a known magnet or with a U, 83 quadrupole couplings lay typically 10% from the measured ones, but small ones can be far off, and in four salts with nearly degenerate d orbitals Fe's Mössbauer splittings were mostly 1.6 to 3 times too large."}, "notes": ["The gradients are for atoms at rest. Vzz is the tensor's principal value of largest size. A coupling is the size of eQVzz/h, for the isotope's tabulated quadrupole moment Q (Stone, IAEA, INDC(NDS)-0833, 2021).", "The gradients are those of the magnetic state, whose order, uneven filling of the orbitals or slight distortion can give a site a gradient or an asymmetry that the structure's symmetry forbids. Where it makes a site's atoms differ, the largest is given. An NQR line leaves out the hyperfine field of that order, which would split it.", "The remaining notes are on the crystal's structure and ground state.", "In our tests on five chlorides and bromides, the gap in r²SCAN with a U was up to 1.5 eV too narrow. We have tested no fluoride, whose gap may be several eV too narrow.", "r²SCAN+U can choose the wrong magnetic order, or give one to a crystal that really has none."], "caution": "The crystal's structure or ground state is in some doubt; see the notes after the results.", "values": {"sites": {"Cu": {"Vzz_1e21_V_per_m2": -18.4, "asymmetry": 0.01, "Vzz_axis": "at right angles to c", "isotope": "63Cu", "quadrupole_coupling_size_MHz": 98.0, "highest_NQR_line_MHz": 49.0}, "Mg": {"Vzz_1e21_V_per_m2": 0.53, "asymmetry": 0.0, "isotope": "25Mg", "quadrupole_coupling_size_MHz": 2.55, "highest_NQR_line_MHz": 0.764}, "F": {"Vzz_1e21_V_per_m2": 6.51, "asymmetry": 0.77}}}, "structure": {"cell": {"a": 5.01, "c": 9.922}, "sites": [["Cu", "4d", 0, 0.5, 0], ["Mg", "4a", 0, 0, 0.25], ["F", "16l", 0.1922, 0.6922, 0.134]], "relaxed_in": "r²SCAN+U (U = 3 eV on Cu)", "starting_structure": "a calculated one from the Materials Project"}, "ground_state": {"method": "r²SCAN+U", "program": "dft", "energy_above_hull_meV_per_atom": 76, "magnetic_order": "antiferromagnetic"}, "notes_on_the_results": {"notes": ["Among the atoms of Cu, Vzz lies along 2 different directions.", "By Löwdin's projections, Cu's d orbitals hold 9.16 electrons, and dxy + dx²−y² − (dxz + dyz)/2 − dz² is −0.76, with z along the axis of Vzz. These counts move charge from anions to cations, so they compare only between sites with like neighbours, and to about 0.03 electron. A positive imbalance makes Vzz more positive, but uneven p orbitals, which aren't counted, often outweigh it.", "The remaining notes are on the crystal's structure and ground state.", "The electrons with a U may settle in several states, and this is the lowest that a search found in this cell."]}, "run_times": {"this_property": ["r²SCAN+U single point with electric field gradients (24 atoms, 144 k-points, spin-polarised): 19 s on 16 vCPUs (AMD EPYC).", "r²SCAN+U single point (24 atoms, 144 k-points, spin-polarised): 24 s on 16 vCPUs (AMD EPYC).", "Together these used 11 vCPU-minutes."]}}